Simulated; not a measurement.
{"material": "HfO2 with Nb on 6.25% of the cation sites and N on 3.12% of the anion sites, stress-free", "series": ["Fluorite oxides with 2 Nb on cation sites and 2 N on anion sites, in a cell of 32 formula units, stress-free: the host changes", "HfO2 with n Nb on cation sites and n N on anion sites, in a cell of 32 formula units, stress-free: the number n changes", "HfO2 with 2 X on cation sites and 2 N on anion sites, in a cell of 32 formula units, stress-free: the element X changes"], "method": "Plane-wave PAW DFT in our DFT code, with static nuclei, in a neutral periodic cell of 32 formula units, Hf30Nb2O62N2. Structures were searched with the learned potential PET-MAD, which also proposed the steps, and relaxed on r²SCAN+rVV10's forces at the k-point (¼, ¼, ¼). Values in r²SCAN, PBEsol and LDA are each relaxed again in that functional, on its own lattice, and HSE06's are single points on the r²SCAN+rVV10 structures. Energies, gaps and charges are taken on four k-points that include Γ, after a search for lower electronic states, which also tries spin in the main method, and in the others if the gap is narrow. A gap is between the last filled and the first empty level there, a defect's included. The smooth cutoff is centred at 570 eV, or 510 eV in HSE06. The cell's edges are free and its angles held, but for the monoclinic phase's own. The polar phase's long axis is a, its polar and spacer layers alternate along b, and its polar axis is c. Space groups are those of the pure oxides. Each phase was tested for a plateau by relaxing its atoms further, towards 0.001 eV/Å, and then its cell if they moved, and any fall of over 0.5 meV per formula unit was kept. The cations are in one fixed quasi-random arrangement. Coordinations are Hoppe's effective ones, with their weighted bond lengths. PET-MAD tried each compensating vacancy or guest anion on each site in turn, separately in each stress-free phase. The search for the tetragonal phase leans against forms in which Hf and Zr lose their eighth bond, and of two searches for a sevenfold phase, one that keeps it whole is preferred to one that half collapses. Two cells' levels are lined up by the mean electrostatic potential at their O atoms. There is no vibrational, surface or interface energy.", "known_errors": ["The checks against measurements give mean differences, for r²SCAN+rVV10 unless another method is named. Our marks were set beforehand. A value's is in brackets, and changes between compositions or stresses have to be within 50% of their size, with 80% going the right way.", "The polar phase's lattice constants, against measured ones of HfO2 with Ce, Y or Zr and of ZrO2: 0.6% off on 16 values (mark 1%). This met our marks.", "The HSE06 gap, against a film of Hf0.5Zr0.5O2: 6% too high on 1 value (mark 10%). This met our marks.", "The tetragonal phase's energy over the monoclinic's at 0 K, against the heats of that change in hot HfO2 and ZrO2: 28% too high on 2 values (mark 30%); the change is 98% off. This missed our marks.", "Whether the dopants with which one lab found a high remanent polarisation (Y, La, Sr, Ba, Nd, Sm and Er) favour polar over monoclinic HfO2, at 6.25%, more than those with a low one (Al, Ga, In, Mg, Co and Ni): 42 of 42 pairs go the right way. This met our marks. The order within either group wasn't tested.", "Which way HfO2's phases move with more Y, Sr, Ba, Mg or Ce, against experiment: 5 of 6 go the right way. This met our marks. The wrong one is Mg's.", "Other dopants weren't checked, nor the effects of vacancies or strain.", "VASP's r²SCAN+rVV10 differs by 6% on 23 energies (of 36 meV per formula unit on average).", "In undoped crystals, on 33 energies (of 47 meV per formula unit on average), the differences from the RPA are 6% for r²SCAN+rVV10, 33% for r²SCAN, 13% for PBEsol, 35% for LDA and 50% for HSE06.", "A doped cell's stress-free phases are searched twice, the second time harder. So a lower form may remain.", "Another quasi-random arrangement of the dopants changed 84 energies between phases by 24% on average, and 28 meV per formula unit at most."], "doubts": ["Some of these results are doubtful; see the notes after them."], "energy_over_the_polar_phase_meV_per_formula_unit": {"monoclinic (P2₁/c)": {"r²SCAN+rVV10": -52.7, "r²SCAN": -69.6, "PBEsol": -69.3, "LDA": -59.1, "HSE06": -77.5, "methods_agree_on_the_sign": "yes"}, "antipolar orthorhombic (Pbca)": {"r²SCAN+rVV10": -18.2, "r²SCAN": -13.9, "PBEsol": -14.5, "LDA": -16.7, "HSE06": -11.1, "methods_agree_on_the_sign": "yes"}, "tetragonal (P4₂/nmc)": {"r²SCAN+rVV10": 70.3, "r²SCAN": 65.7, "PBEsol": 63.7, "LDA": 62.1, "HSE06": 63.6, "methods_agree_on_the_sign": "yes"}, "non-polar orthorhombic (Pbcn)": {"r²SCAN+rVV10": 53.4, "r²SCAN": 8.6, "PBEsol": 53.9, "LDA": 113.9, "HSE06": -16.1, "methods_agree_on_the_sign": "no"}}, "lowest_of_these": {"r²SCAN+rVV10": "monoclinic", "r²SCAN": "monoclinic", "PBEsol": "monoclinic", "LDA": "monoclinic", "HSE06": "monoclinic"}, "r²SCAN+rVV10_over_the_polar_phase_in_two_other_quasi_random_arrangements_searched_once_meV_per_formula_unit": [{"monoclinic": -52.0, "antipolar": -22.8, "tetragonal": 80.6, "Pbcn": 60.0}, {"monoclinic": -49.9, "antipolar": -16.0, "tetragonal": 75.8, "Pbcn": 55.2}], "changes": {"from": "HfO2, stress-free", "the monoclinic (P2₁/c) phase's energy over the polar phase's, in meV per formula unit": {"r²SCAN+rVV10": -8.5, "r²SCAN": -7.9, "PBEsol": -8.5, "LDA": -9.5, "HSE06": -8.2, "methods_agree_on_the_sign": "yes"}, "the antipolar orthorhombic (Pbca) phase's energy over the polar phase's, in meV per formula unit": {"r²SCAN+rVV10": 1.6, "r²SCAN": 2.1, "PBEsol": 2.2, "LDA": 1.9, "HSE06": 2.3, "methods_agree_on_the_sign": "too close to tell"}, "the tetragonal (P4₂/nmc) phase's energy over the polar phase's, in meV per formula unit": {"r²SCAN+rVV10": -11.0, "r²SCAN": -17.0, "PBEsol": -11.6, "LDA": -6.2, "HSE06": -13.6, "methods_agree_on_the_sign": "yes"}, "the non-polar orthorhombic (Pbcn) phase's energy over the polar phase's, in meV per formula unit": {"r²SCAN+rVV10": -12.5, "r²SCAN": -11.8, "PBEsol": -8.7, "LDA": -9.1, "HSE06": -12.0, "methods_agree_on_the_sign": "yes"}, "the polar phase's gap, in eV": {"r²SCAN+rVV10": -1.42, "r²SCAN": -1.4, "PBEsol": -1.22, "LDA": -1.22, "HSE06": -1.58, "methods_agree_on_the_sign": "yes"}, "the polar phase's last filled and first empty levels, in eV": {"HSE06": [0.48, -1.11]}}, "phases": {"polar orthorhombic (Pca2₁)": {"search": "PET-MAD relaxed 171 starts, of which 171 kept this phase, and r²SCAN+rVV10 refined 18.", "r²SCAN+rVV10": {"a_b_c_A": [5.232, 5.009, 5.043], "volume_per_cation_site_A3": 33.04, "by_element": {"Nb": {"coordination": 6.2, "bond_A": 2.053, "bader_charge_e": 2.78}, "Hf": {"coordination": 6.8, "bond_A": 2.132, "bader_charge_e": 2.73}, "O": {"coordination": 3.4, "bond_A": 2.127, "bader_charge_e": -1.36}, "N": {"coordination": 3.4, "bond_A": 2.08, "bader_charge_e": -1.59}}, "mean_anion_shifts_from_fluorite_A": {"tetragonal_along_a": 0.358, "polar_along_c": 0.282, "antipolar_along_c": 0.283}, "rms_shift_from_the_pure_phase_A": 0.05}, "r²SCAN": {"a_b_c_A": [5.249, 5.021, 5.058]}, "PBEsol": {"a_b_c_A": [5.228, 5.008, 5.04]}, "LDA": {"a_b_c_A": [5.18, 4.968, 4.996]}, "gap_eV": {"r²SCAN+rVV10": 3.56, "r²SCAN": 3.58, "PBEsol": 3.16, "LDA": 3.15, "HSE06": 4.56}, "lowest_sites_found": [{"what": "N", "bonded_sites": ["Hf", "Hf", "Hf", "Nb"], "nearest_dopant_A": 2.1}, {"what": "N", "bonded_sites": ["Hf", "Hf", "Hf", "Nb"], "nearest_dopant_A": 2.1}]}, "monoclinic (P2₁/c)": {"search": "PET-MAD relaxed 171 starts, of which 171 kept this phase, and r²SCAN+rVV10 refined 18.", "r²SCAN+rVV10": {"a_b_c_A": [5.267, 5.084, 5.172], "angles_deg": [90.0, 90.0, 99.4], "volume_per_cation_site_A3": 34.17, "by_element": {"Nb": {"coordination": 6.3, "bond_A": 2.054, "bader_charge_e": 2.77}, "Hf": {"coordination": 6.7, "bond_A": 2.126, "bader_charge_e": 2.72}, "O": {"coordination": 3.4, "bond_A": 2.123, "bader_charge_e": -1.35}, "N": {"coordination": 3.5, "bond_A": 2.103, "bader_charge_e": -1.62}}}, "r²SCAN": {"a_b_c_A": [5.298, 5.106, 5.171], "angles_deg": [90.0, 90.0, 99.5]}, "PBEsol": {"a_b_c_A": [5.273, 5.088, 5.166], "angles_deg": [90.0, 90.0, 99.7]}, "LDA": {"a_b_c_A": [5.22, 5.043, 5.13], "angles_deg": [90.0, 90.0, 99.7]}, "gap_eV": {"r²SCAN+rVV10": 3.54, "r²SCAN": 3.56, "PBEsol": 3.14, "LDA": 3.14, "HSE06": 4.53}, "last_filled_and_first_empty_levels'_shifts_from_the_polar_phase_eV": {"HSE06": [-0.08, -0.12]}, "lowest_sites_found": [{"what": "N", "bonded_sites": ["Hf", "Hf", "Hf", "Nb"], "nearest_dopant_A": 2.1}, {"what": "N", "bonded_sites": ["Hf", "Hf", "Hf", "Nb"], "nearest_dopant_A": 2.1}]}, "antipolar orthorhombic (Pbca)": {"search": "PET-MAD relaxed 171 starts, of which 171 kept this phase, and r²SCAN+rVV10 refined 16.", "r²SCAN+rVV10": {"a_b_c_A": [5.217, 4.984, 5.044], "volume_per_cation_site_A3": 32.78, "by_element": {"Nb": {"coordination": 6.2, "bond_A": 2.058, "bader_charge_e": 2.74}, "Hf": {"coordination": 6.9, "bond_A": 2.135, "bader_charge_e": 2.73}, "N": {"coordination": 2.9, "bond_A": 2.018, "bader_charge_e": -1.54}, "O": {"coordination": 3.5, "bond_A": 2.131, "bader_charge_e": -1.36}}}, "r²SCAN": {"a_b_c_A": [5.226, 4.999, 5.059]}, "PBEsol": {"a_b_c_A": [5.214, 4.983, 5.041]}, "LDA": {"a_b_c_A": [5.174, 4.942, 4.997]}, "gap_eV": {"r²SCAN+rVV10": 3.35, "r²SCAN": 3.35, "PBEsol": 2.96, "LDA": 2.96, "HSE06": 4.33}, "last_filled_and_first_empty_levels'_shifts_from_the_polar_phase_eV": {"HSE06": [0.13, -0.1]}, "lowest_sites_found": [{"what": "N", "bonded_sites": ["Hf", "Hf", "Hf", "Nb"], "nearest_dopant_A": 2.2}, {"what": "N", "bonded_sites": ["Hf", "Hf", "Nb"], "nearest_dopant_A": 2.0}]}, "tetragonal (P4₂/nmc)": {"search": "PET-MAD relaxed 171 starts, of which 166 kept this phase, and r²SCAN+rVV10 refined 18.", "r²SCAN+rVV10": {"a_b_c_A": [5.189, 5.053, 5.049], "volume_per_cation_site_A3": 33.1, "by_element": {"Nb": {"coordination": 4.6, "bond_A": 1.957, "bader_charge_e": 2.73}, "Hf": {"coordination": 6.5, "bond_A": 2.132, "bader_charge_e": 2.73}, "O": {"coordination": 3.2, "bond_A": 2.124, "bader_charge_e": -1.36}, "N": {"coordination": 2.5, "bond_A": 2.011, "bader_charge_e": -1.57}}, "rms_shift_from_the_pure_phase_A": 0.15, "share_of_Hf_and_Zr_with_eight_bonds_of_those_that_vacancies_allow": 0.9}, "r²SCAN": {"a_b_c_A": [5.212, 5.088, 5.062]}, "PBEsol": {"a_b_c_A": [5.177, 5.08, 5.049]}, "LDA": {"a_b_c_A": [5.104, 5.0, 5.004]}, "gap_eV": {"r²SCAN+rVV10": 3.85, "r²SCAN": 3.81, "PBEsol": 3.39, "LDA": 3.32, "HSE06": 4.87}, "last_filled_and_first_empty_levels'_shifts_from_the_polar_phase_eV": {"HSE06": [-0.1, 0.2]}, "lowest_sites_found": [{"what": "N", "bonded_sites": ["Hf", "Hf", "Hf", "Nb"], "nearest_dopant_A": 2.1}, {"what": "N", "bonded_sites": ["Hf", "Hf", "Hf", "Nb"], "nearest_dopant_A": 2.1}]}, "non-polar orthorhombic (Pbcn)": {"search": "PET-MAD relaxed 171 starts, of which 171 kept this phase, and r²SCAN+rVV10 refined 11.", "r²SCAN+rVV10": {"a_b_c_A": [5.715, 4.895, 5.195], "volume_per_cation_site_A3": 36.33, "by_element": {"Nb": {"coordination": 5.1, "bond_A": 1.986, "bader_charge_e": 2.75}, "Hf": {"coordination": 5.8, "bond_A": 2.082, "bader_charge_e": 2.74}, "O": {"coordination": 2.9, "bond_A": 2.079, "bader_charge_e": -1.36}, "N": {"coordination": 2.3, "bond_A": 1.965, "bader_charge_e": -1.54}}}, "r²SCAN": {"a_b_c_A": [5.741, 4.899, 5.212]}, "PBEsol": {"a_b_c_A": [5.716, 4.898, 5.19]}, "LDA": {"a_b_c_A": [5.647, 4.876, 5.139]}, "gap_eV": {"r²SCAN+rVV10": 3.84, "r²SCAN": 3.82, "PBEsol": 3.43, "LDA": 3.46, "HSE06": 4.87}, "last_filled_and_first_empty_levels'_shifts_from_the_polar_phase_eV": {"HSE06": [-0.12, 0.18]}, "lowest_sites_found": [{"what": "N", "bonded_sites": ["Hf", "Hf", "Nb"], "nearest_dopant_A": 2.0}, {"what": "N", "bonded_sites": ["Hf", "Hf", "Nb"], "nearest_dopant_A": 2.0}]}}, "r²SCAN+rVV10_structure_of_the_polar_phase": {"cell_A": [[10.464, 0.0, 0.0], [0.0, 10.017, 0.0], [0.0, 0.0, 10.085]], "fractional_positions": {"Nb": "0.0090 0.0153 0.0034; 0.2413 0.5148 0.2540", "Hf": "0.0161 0.0083 0.4998; 0.9848 0.2400 0.2490; 0.9823 0.2418 0.7474; 0.0175 0.5064 0.0025; 0.0151 0.5068 0.4989; 0.9838 0.7418 0.2510; 0.9845 0.7407 0.7494; 0.2346 0.0073 0.2494; 0.2327 0.0061 0.7519; 0.2657 0.2423 0.0002; 0.2662 0.2402 0.5003; 0.2336 0.5091 0.7494; 0.2669 0.7435 0.9984; 0.2663 0.7385 0.4980; 0.5158 0.0096 0.0017; 0.5157 0.0081 0.4994; 0.4861 0.2426 0.2525; 0.4832 0.2415 0.7495; 0.5175 0.5084 0.9981; 0.5152 0.5093 0.4986; 0.4827 0.7384 0.2498; 0.4835 0.7408 0.7490; 0.7351 0.0092 0.2484; 0.7321 0.0084 0.7483; 0.7684 0.2386 0.9998; 0.7656 0.2407 0.4989; 0.7343 0.5084 0.2498; 0.7340 0.5092 0.7513; 0.7649 0.7429 0.0021; 0.7657 0.7411 0.4999", "O": "0.1364 0.1431 0.1252; 0.1171 0.1434 0.3755; 0.1328 0.1448 0.6273; 0.1100 0.1434 0.8801; 0.0670 0.4104 0.1805; 0.1837 0.4086 0.4256; 0.0669 0.4101 0.6784; 0.1836 0.4097 0.9287; 0.1411 0.6413 0.1302; 0.1149 0.6411 0.3743; 0.1319 0.6453 0.6254; 0.1158 0.6467 0.8782; 0.0668 0.9080 0.1742; 0.1818 0.9073 0.4263; 0.0657 0.9103 0.6803; 0.1838 0.9134 0.9332; 0.3843 0.1117 0.1261; 0.3663 0.1040 0.3748; 0.3823 0.1038 0.6256; 0.3638 0.1070 0.8759; 0.3136 0.3490 0.1859; 0.4360 0.3345 0.4363; 0.3153 0.3395 0.6814; 0.4335 0.3392 0.9329; 0.3833 0.6049 0.1203; 0.3827 0.6046 0.6250; 0.3667 0.6056 0.8735; 0.3188 0.8419 0.1772; 0.4334 0.8388 0.4309; 0.3152 0.8388 0.6814; 0.4342 0.8408 0.9294; 0.6332 0.1470 0.1252; 0.6172 0.1445 0.3742; 0.6318 0.1460 0.6246; 0.6160 0.1447 0.8749; 0.5649 0.4119 0.1815; 0.6830 0.4101 0.4293; 0.5655 0.4120 0.6839; 0.6854 0.4117 0.9324; 0.6338 0.6446 0.1243; 0.6181 0.6463 0.3749; 0.6330 0.6448 0.6249; 0.6168 0.6466 0.8750; 0.5659 0.9114 0.1810; 0.6848 0.9118 0.4337; 0.5654 0.9106 0.6806; 0.6845 0.9120 0.9317; 0.8669 0.1042 0.3753; 0.8820 0.1045 0.6233; 0.8672 0.1050 0.8701; 0.8169 0.3399 0.1804; 0.9333 0.3379 0.4316; 0.8154 0.3396 0.6799; 0.9328 0.3428 0.9265; 0.8861 0.6065 0.1250; 0.8665 0.6038 0.3755; 0.8835 0.6044 0.6255; 0.8666 0.6118 0.8762; 0.8141 0.8352 0.1860; 0.9346 0.8380 0.4316; 0.8164 0.8385 0.6834; 0.9365 0.8503 0.9359", "N": "0.3621 0.5988 0.3696; 0.8893 0.0996 0.1197"}}, "notes_on_the_results": {"doubts": ["Of the Hf and Zr that could have eight bonds in the tetragonal cell, fewer keep them in r²SCAN (30%) and PBEsol (30%) than in r²SCAN+rVV10 (90%). So that cell has distorted there, and part of the difference between the functionals is one of structure."]}, "run_times": ["one phase's search with PET-MAD, and its r²SCAN+rVV10 relaxations in our DFT code, 20 runs (96 atoms): 658 to 2,365 s each on 8 vCPUs (AMD EPYC, Intel Xeon).", "tighter r²SCAN+rVV10 relaxations of the phases in our DFT code, 15 runs (96 atoms): 57 to 391 s each on 8 vCPUs (AMD EPYC, Intel Xeon).", "r²SCAN+rVV10 single points in our DFT code, with a search for lower electronic states and Bader charges (96 atoms): 3,998 s on 8 vCPUs (Intel Xeon).", "the phases, bands and saddle relaxed again in r²SCAN, in our DFT code, with steps from PET-MAD (96 atoms): 2,169 s on 8 vCPUs (Intel Xeon).", "tighter r²SCAN relaxations of the phases in our DFT code (96 atoms): 232 s on 8 vCPUs (AMD EPYC).", "r²SCAN single points in our DFT code, with a search for lower electronic states (96 atoms): 1,698 s on 8 vCPUs (Intel Xeon).", "the phases, bands and saddle relaxed again in PBEsol, in our DFT code, with steps from PET-MAD (96 atoms): 1,888 s on 8 vCPUs (AMD EPYC).", "tighter PBEsol relaxations of the phases in our DFT code (96 atoms): 260 s on 8 vCPUs (Intel Xeon).", "PBEsol single points in our DFT code, with a search for lower electronic states (96 atoms): 539 s on 8 vCPUs (Intel Xeon).", "the phases, bands and saddle relaxed again in LDA, in our DFT code, with steps from PET-MAD (96 atoms): 3,132 s on 8 vCPUs (Intel Xeon).", "tighter LDA relaxations of the phases in our DFT code (96 atoms): 320 s on 8 vCPUs (Intel Xeon).", "LDA single points in our DFT code, with a search for lower electronic states (96 atoms): 386 s on 8 vCPUs (Intel Xeon).", "HSE06 single points in our DFT code, with a search for lower electronic states (96 atoms): 3,453 s on 16 vCPUs (Intel Xeon).", "r²SCAN+rVV10 single points in our DFT code, with a search for lower electronic states, 3 runs (96 atoms): 220 to 385 s each on 8 vCPUs (AMD EPYC, Intel Xeon).", "HSE06 single points in our DFT code, with a search for lower electronic states (96 atoms): 96 s on one H100."]}